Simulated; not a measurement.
{"material": "amorphous Nb₃₉Hf₃₃Zr₂₈ oxide", "nominal_atomic_percent": {"Hf": 10.33, "Nb": 12.21, "O": 68.7, "Zr": 8.76}, "how_its_cells_were_made": "The learned potential PET-MAD-S 1.6 cooled 6 melts of about 98 atoms (starting temperature 4000 to 4400 K) at 88 to 97 K/ps, with its pressure corrected to DFT's, to 45% of their starting temperature, and then to 300 K in a few ps. VASP, in r²SCAN+rVV10 without spin, then relaxed each glass's atoms and volume at 0 K. Springs kept the hot anions from pairing. So fast a quench leaves more disorder than a real glass has, and the composition may really crystallise or unmix.", "cell": "Number 1 of 6. One cell's values scatter about the glass's.", "atoms_in_the_cell": {"Hf": 10, "Nb": 12, "O": 68, "Zr": 9}, "structure": {"method": "A learned potential's quench, last relaxed in r²SCAN+rVV10 by our DFT code.", "cubic_cell_side_angstrom": 10.712, "positions_angstrom": {"Hf": [[0.93, 9.75, 4.62], [5.48, 5.35, 4.74], [10.02, 1.92, 3.49], [5.99, 2.08, 9.8], [7.62, 6.81, 10.15], [2.96, 7.18, 2.67], [6.21, 1.77, 2.97], [8.7, 3.66, 0.42], [5.41, 4.58, 1.38], [1.43, 0.93, 8.11]], "Nb": [[3.39, 6.45, 9.51], [10.35, 4.12, 6.6], [7.33, 4.38, 7.86], [7.31, 7.21, 2.82], [10.07, 0.25, 0.3], [4.6, 0.4, 6.08], [1.2, 8.44, 7.51], [10.2, 5.11, 3.38], [8.88, 7.28, 6.07], [3.2, 1.51, 0.07], [1.7, 4.46, 1.37], [3.89, 10.23, 3.0]], "O": [[4.77, 9.61, 7.03], [4.92, 6.58, 6.32], [3.93, 4.03, 5.46], [1.32, 7.61, 9.43], [9.44, 7.37, 10.37], [2.77, 7.31, 7.61], [8.43, 0.35, 6.63], [9.64, 2.06, 10.29], [6.87, 7.94, 1.04], [2.99, 7.56, 0.68], [9.11, 3.61, 2.45], [1.5, 4.16, 5.77], [10.3, 0.06, 8.9], [7.33, 6.35, 4.68], [3.39, 5.06, 1.94], [1.98, 8.94, 3.05], [1.51, 0.73, 10.22], [1.09, 6.04, 2.59], [7.71, 2.97, 9.24], [3.07, 2.14, 8.93], [8.66, 3.12, 7.07], [7.41, 8.42, 6.39], [10.63, 1.21, 1.77], [1.94, 5.3, 10.35], [3.35, 5.02, 8.03], [4.06, 1.64, 3.57], [9.03, 6.43, 2.6], [5.96, 0.31, 4.78], [5.38, 1.56, 7.42], [8.77, 5.45, 6.84], [0.2, 2.41, 7.53], [7.24, 5.21, 0.78], [7.99, 1.4, 3.74], [5.57, 3.79, 8.79], [2.28, 9.76, 8.58], [10.08, 7.75, 7.54], [0.99, 3.62, 3.14], [9.85, 3.56, 4.79], [0.51, 5.32, 7.8], [1.18, 1.23, 4.37], [9.91, 10.64, 4.01], [6.78, 6.21, 8.34], [10.52, 4.69, 0.67], [4.43, 7.99, 9.28], [0.92, 10.23, 6.61], [6.25, 4.17, 6.35], [3.49, 6.21, 4.33], [1.51, 7.89, 5.68], [4.82, 0.41, 10.25], [0.33, 9.36, 0.63], [2.99, 1.69, 6.38], [9.73, 8.55, 5.02], [4.54, 2.88, 0.45], [3.0, 10.61, 1.32], [6.9, 2.52, 1.04], [7.37, 8.85, 3.55], [8.39, 10.36, 0.85], [5.76, 3.73, 3.28], [8.81, 5.06, 9.45], [6.94, 8.58, 9.28], [5.59, 0.07, 2.03], [10.28, 5.97, 5.02], [4.53, 8.54, 2.97], [4.74, 5.64, 10.45], [7.28, 0.54, 9.41], [2.15, 2.67, 1.16], [3.21, 10.23, 4.84], [5.62, 6.19, 2.76]], "Zr": [[2.09, 9.21, 10.59], [10.68, 6.01, 9.69], [8.86, 1.39, 8.26], [4.2, 3.3, 7.37], [5.73, 7.92, 7.62], [6.59, 9.86, 0.09], [8.13, 10.25, 4.9], [2.46, 2.71, 4.48], [2.68, 5.91, 6.15]]}}, "density": {"method": "The volume that VASP's r²SCAN+rVV10 gave after the learned potential's quench.", "known_error": "It was 4% from the measured density (root mean square) in 45 oxide glasses and dense films.", "g_per_cm3": 6.5}, "thermal_conductivity": {"method": "Calculated by the harmonic theory of Allen and Feldman, in r²SCAN+rVV10 without spin, by our plane-wave PAW DFT code. That relaxed the cell's atoms again at its volume, to 0.003 eV/Å, and found its force constants by perturbation theory, at 500 eV and Γ. They were interpolated to 4×4×4 wavevectors, with the long-ranged forces of the Born charges. A mode's diffusivity sums its couplings to the others by the heat flux, and we gave that sum's delta function a Gaussian's standard deviation of 1.2 meV, which is four spacings of the lower half of the modes. The modes have Bose–Einstein statistics, and the structure is frozen at every temperature. Anharmonicity, the long free paths of sound waves, any electrons' heat and a film's interfaces are left out.", "known_error": "It usually reads low, and it failed its check on films. For about 55 bulk oxide glasses at room temperature, it gave a median 0.8 of the measured value, and 0.65 to 1.1 for eight in ten. About a quarter of those were measured as diffusivities, which we multiplied by our own heat capacities. For 19 oxide and nitride films the median was 0.8 too, but that range was 0.5 to 1.6, and it predicted the changes between one laboratory's films no better than assuming none. In–Zn and In–Ga–Zn oxides read 0.45 to 0.75, and no oxide of Hf or Zr could be checked. Other temperatures are nearly unchecked, and the cold values can be much lower still, as Si₃N₄'s was at 100 K.", "cautions": ["Some of these results are doubtful; see the notes after them."], "at_300_k_w_per_m_k": 0.935, "along_x_y_and_z_at_300_k_w_per_m_k": [0.883, 0.939, 0.984], "by_temperature_w_per_m_k": {"100 K": 0.443, "150 K": 0.625, "200 K": 0.762, "250 K": 0.862, "300 K": 0.935, "400 K": 1.03, "500 K": 1.08, "600 K": 1.11}, "notes_on_the_results": {"cautions": ["In this cell, some interpolated modes away from Γ are imaginary, and are left out."]}}, "dielectric_response": {"method": "Perturbation theory in r²SCAN+rVV10 by our DFT code, on a shifted 2×2×2 mesh, with the ions' part from the harmonic modes at Γ. One soft mode can dominate that part in a cell.", "known_error": "These weren't themselves checked against measurements. In 356 oxide cells both constants were a median 2% above those of a method in VASP, whose static constant erred by about 25% against measured oxides. That one was 1.6 to 1.8 times too high for five of nine films with much La or Zr, and only 0.4 to 0.6 of the four highest measured constants, those of Nb₂O₅, SrTa₂O₆, LaLuO₃ and a bismuth borate.", "electronic_dielectric_constant": 4.89, "static_dielectric_constant": 32.2, "mean_born_charges_e": {"Hf": 5.32, "Nb": 6.11, "O": -2.58, "Zr": 5.41}}, "run_times": ["r²SCAN+rVV10 relaxation, perturbation theory with a field and Allen–Feldman sums in our DFT code (99 atoms): 624 s on 16 vCPUs (AMD EPYC)."]}